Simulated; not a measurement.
{"fragment": "TaBr3", "formula": "TaBr3", "face": "Al₃Ta(110)", "about": "Part of a network of reactions for the thermal atomic layer deposition of Al3Ta on itself. The slab was cut from the crystal at rev-vdW-DF2's lattice (a = 3.846, c = 8.550 Å), and is 8.1 Å thick, with its lowest 57% of atoms held and Al outermost. In rev-vdW-DF2 it had the lowest surface energy of 23 endings of 9 low-index faces that aren't polar, each in its smallest cell, at chemical potentials midway between those of the film's equilibria with its two neighbouring solids. In rev-vdW-DF2's tests of this slab with Cl, CO and an adatom, a finer k-mesh than the energies' moved an energy of adsorption by up to 0.01 eV (0.7%), a wider cell (where the site was the same) by 0.01 eV (0.6%), and more held layers by 0.04 eV (2.3%), where the percentages are of those energies' mean size.", "method": "Plane-wave PAW DFT. rev-vdW-DF2 made the structures and vibrations, from starts that learned potentials proposed, and r²SCAN+rVV10, optB88-vdW and RPBE are single points on those structures. optB88-vdW is close kin to rev-vdW-DF2, so their agreement shows little, and RPBE has no dispersion, so it binds large fragments too weakly. A star marks what is adsorbed. Each fragment is alone in its cell on a clean face, where a film that grows is crowded and rough. Energies are electronic, with no zero-point energy unless they say so. The slab is Al66Ta18, with its lowest 48 atoms held, in a cell of 1.40 nm² by 25 Å, with a dipole correction. Its k-mesh is 2×2 shifted for structures and 3×3 for energies, which are extrapolated from a Gaussian smearing of 0.2 eV. Each energy had a search for lower electronic states. rev-vdW-DF2's also tested for a magnet, and the other methods have spin only where it found one. Free molecules and solids were relaxed in rev-vdW-DF2 too, in cells and meshes of their own, and each method has one cutoff for them and the slab. Atoms count as bonded within 1.22 times the sum of their covalent radii plus 0.1 Å, and hollows of different stacking aren't told apart. Wavenumbers are with the slab held still, so by the reduced mass the stretch of a bond to one of its atoms is too low, by up to about half where that atom is much the lighter.", "search": "The learned potential PET-MAD relaxed 112 starts, which were made by docking it at random sites. It then tried 64 changes to the lowest. Another learned potential relaxed 144 more starts. DFT relaxed 5 of the proposed structures.", "known_errors": ["Against 9 binding energies of H, O and small molecules on Ru, Rh and Ir, derived from measurements, the mean absolute error was 0.33 eV (29% of the mean size) in rev-vdW-DF2, 0.49 (43%) in r²SCAN+rVV10, 0.33 (29%) in optB88-vdW and 0.29 (25%) in RPBE. In rev-vdW-DF2, all of them were too strong. RPBE's error is mostly that of NH₃ and two alkanes, which it binds too weakly or not at all. In rev-vdW-DF2, 7 differences between them of over 0.2 eV (0.61 on average) were 25% off, and 100% had the right sign. So rev-vdW-DF2 missed our pass mark (0.2 eV and 25%, with differences under 50% off and 85% right in sign). Trends between faces are barely tested. No measured case had a halogen, a precursor or a large ligand, or was on Mo or a compound.", "In all 26 whole reactions that were checked against tabulated enthalpies (of metal halides, carbonyls and RuO₄), all four methods put the way from the gaseous precursor to the film too far uphill, by a mean 1.6 to 1.9 eV a molecule (47% to 57% of the mean size). Their spread doesn't show this error, and how it's shared among the steps is unknown.", "A random 75 early fragments were searched again, about three times as hard and from another seed. In rev-vdW-DF2 that found a state over 0.1 eV lower (3% of a mean formation energy) in 6 of them, by at most 0.8 eV. The larger ones among them had had about 50 to 65 starts on PET-MAD, where later ones have 112."], "adsorption_energy_eV": {"reaction": "TaBr3(g) → TaBr3*", "unpaired_electrons_in_the_gas": 2, "rev-vdW-DF2": -4.22, "r²SCAN+rVV10": -4.07, "optB88-vdW": -4.16, "RPBE": -2.92, "range": "1.30 eV, 34% of their mean size (0.15 eV without RPBE)", "signs": "agree"}, "formation_energy_eV": {"reaction": "Ta(solid) + 3 HBr(g) → TaBr3* + 1.5 H2(g)", "rev-vdW-DF2": -4.08, "r²SCAN+rVV10": -4.25, "optB88-vdW": -4.3, "RPBE": -3.17, "range": "1.13 eV, 29% of their mean size (0.22 eV without RPBE)", "signs": "agree"}, "desorption": {"about": "Whole, by detailed balance with an ideal gas, assuming that every collision sticks with no barrier, on 15 sites a nm². It may react sooner. The adsorbate's atoms vibrate harmonically on a rigid slab, with imaginary modes and those under 50 cm⁻¹ raised to that, which understates the entropy of what is loosely bound.", "°C": [200, 300, 400], "rev-vdW-DF2_zero_point_change_on_adsorbing_eV": 0.02, "free_energy_of_adsorption_at_10_Pa_eV": {"rev-vdW-DF2": [-2.74, -2.45, -2.16], "r²SCAN+rVV10": [-2.59, -2.3, -2.0], "optB88-vdW": [-2.69, -2.39, -2.1], "RPBE": [-1.44, -1.15, -0.86]}, "log10_rate_constant_per_s": {"rev-vdW-DF2": [-25.6, -18.0, -12.6], "r²SCAN+rVV10": [-24.0, -16.6, -11.5], "optB88-vdW": [-25.0, -17.5, -12.2], "RPBE": [-11.8, -6.5, -2.9], "range": [13.8, 11.5, 9.7], "range_without_RPBE": [1.6, 1.4, 1.1]}}, "in_rev-vdW-DF2": {"bonded": "Ta to 4 Al and 1 Ta; Br to 1 Al (×2)", "bonds_to_the_slab_Å": {"Ta1–Ta(s)": [2.66], "Ta1–Al(s)": [2.75, 2.88, 2.95, 3.01], "Br2–Al(s)": [2.6], "Br4–Al(s)": [2.51]}, "own_bonds_Å": {"Ta1–Br2": 2.63, "Ta1–Br3": 2.52, "Ta1–Br4": 2.78}, "bader_charge_e": -1.19, "bader_charges_e": {"Ta1": 0.72, "Br2": -0.66, "Br3": -0.56, "Br4": -0.7}, "work_function_eV": {"clean": 4.01, "with_it": 4.53}, "d_band_centre_of_the_bonded_atoms_when_clean_eV": 0.47, "largest_move_of_a_slab_atom_Å": 0.2, "wavenumbers_cm-1": "20 25 33 60 71 76 92 106 125 150 183 207", "poses_and_their_eV_above_it_on_the_structures_mesh": [["Ta to 4 Al and 1 Ta; Br to 1 Al (×2)", 0.0], ["Ta to 5 Al and 1 Ta; Br to 1 Al", 0.02]], "structure_Å": "Ta1 0.00 0.00 1.38; Br2 -1.86 1.41 2.59; Br3 2.11 -0.48 2.67; Br4 -1.39 -2.05 2.66; Ta(s) -0.25 -0.07 -1.27; Al(s) 1.15 -2.26 0.01; Al(s) -1.59 2.12 0.10; Al(s) -1.62 -2.23 0.16; Al(s) 1.15 2.19 0.17"}, "run_times": ["a search for a fragment's poses with the learned potential PET-MAD (88 atoms): 327 s on 16 vCPUs (AMD EPYC).", "relaxations with a learned potential, and not DFT (88 atoms): 18 s on one shared H100.", "rev-vdW-DF2 relaxation of a slab, 6 runs (84 to 88 atoms): 35 to 659 s each on 16 vCPUs (AMD EPYC, Intel Xeon).", "rev-vdW-DF2 single point on a slab, with a search for lower electronic states, 4 runs (84 to 88 atoms): 18 to 354 s each on 16 vCPUs (AMD EPYC, Intel Xeon).", "r²SCAN+rVV10 single point on a slab, with a search for lower electronic states, 2 runs (84 to 88 atoms): 126 to 214 s each on 16 vCPUs (AMD EPYC, Intel Xeon).", "optB88-vdW single point on a slab, with a search for lower electronic states, 2 runs (84 to 88 atoms): 29 to 57 s each on 16 vCPUs (AMD EPYC).", "RPBE single point on a slab, with a search for lower electronic states, 2 runs (84 to 88 atoms): 28 to 43 s each on 16 vCPUs (AMD EPYC).", "rev-vdW-DF2 force constants of an adsorbate by finite differences in the DFT code (88 atoms): 933 s on 16 vCPUs (Intel Xeon)."]}